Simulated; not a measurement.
{"formula": "Li2TlGaSe4", "space_group": "I-4", "property": "band gap", "method": {"name": "HSE06, without phonons or spin–orbit coupling, but for the values that name the coupling", "program": "dft", "known_error": "In our tests on 150 semiconductors to which it gave 1 to 4 eV, HSE06 missed the measured gap by 0.3 eV on average, and was up to about 1 eV too narrow in ionic ones."}, "notes": ["The change that spin–orbit coupling makes to the gap is from HSE06 made self-consistent with it.", "In our tests on 16 gaps under 4 eV, HSE06 with the coupling was 0.2 eV narrower than measured on average, and it can be 1 eV narrower in an ionic crystal."], "structure": {"cell": {"a": 5.902, "c": 11.414}, "sites": [["Li", "2a", 0, 0, 0], ["Li", "2c", 0, 0.5, 0.25], ["Tl", "2b", 0, 0, 0.5], ["Ga", "2d", 0, 0.5, 0.75], ["Se", "8g", 0.2286, 0.2485, 0.8666]], "relaxed_in": "r²SCAN+rVV10", "starting_structure": "a calculated one from the Open Quantum Materials Database"}, "values": {"band_gap_eV": 2.2, "gap_type": "direct", "valence_top_at": "Γ", "conduction_bottom_at": "Γ", "least_direct_gap_eV": 2.2, "band_gap_with_spin_orbit_eV": 2.07, "least_direct_gap_with_spin_orbit_eV": 2.07}, "ground_state": {"method": "r²SCAN+rVV10", "program": "dft", "energy_above_hull_meV_per_atom": 0, "band_gap_eV": 1.69, "band_gap_with_spin_orbit_eV": 1.58, "magnetic_order": "none"}, "run_times": {"this_property": ["HSE06 single point with band energies (8 atoms, 4×4×4 k-mesh, bands at 1 k-point): 15 s on 16 vCPUs (Intel Xeon).", "HSE06 single point (8 atoms, 16 k-points): 12 s on 16 vCPUs (Intel Xeon).", "HSE06+SOC single point (8 atoms, 16 k-points): 46 s on 16 vCPUs (Intel Xeon).", "Together these used 19 vCPU-minutes."]}}